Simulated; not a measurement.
{"formula": "Cs4PdGe2O7", "space_group": "P-1", "property": "refractive index and optical absorption", "method": {"name": "r²SCAN by independent particles, moved to HSE06's gap, without excitons, local fields, phonons or spin–orbit coupling", "program": "dft", "known_error": "In our tests on 54 crystals with direct gaps over 1.2 eV, it missed the refractive index measured below the gap by 3% on average, while Abbe numbers were about a quarter too high, and absorption near the edge was often only half the measured."}, "notes": ["If this gap lies between the filled and the empty d levels of Pd, excitations within that shell can absorb light far below it.", "The onsets share the error of HSE06's gap. We have no test on such crystals, and in our tests on nine compounds of Pd, Pt or Ir without moments, none an oxide, fluoride or chloride, HSE06 missed the measured gap by 0.3 eV on average, either way.", "Coordinates of k are in the reciprocal axes of the conventional cell.", "The remaining notes are on the crystal's structure and ground state.", "In our tests on compounds of Rh, Ir, Pd, Pt or Au with oxygen or a halogen, the gap in r²SCAN was typically 30 to 50% narrower than HSE06's, which may itself be too wide."], "caution": "Some of these results are doubtful; see the notes after them.", "values": {"refractive_index_at_long_wavelengths": 1.71, "electronic_permittivity": 2.92, "refractive_index_at_589_nm": 1.73, "refractive_index_at_589_nm_by_polarisation": {"at 34° from b": 1.69, "at 26° from a": 1.71, "at 49° from c": 1.8}, "birefringence_at_long_wavelengths": 0.097, "birefringence_at_589_nm": 0.11, "abbe_number": 38, "onset_of_direct_absorption_at_1_per_μm_eV": 5.2, "onset_above_band_gap_eV": 1.24, "onset_of_direct_absorption_at_10_per_μm_eV": 5.48, "direct_absorption_at_589_nm_per_μm": 0, "efficiency_of_an_ideal_solar_cell_0.5_μm_thick_by_direct_absorption_percent": 0.0}, "structure": {"cell": {"a": 6.592, "b": 7.653, "c": 7.7, "alpha": 115.17, "beta": 108.62, "gamma": 98.67}, "sites": [["Cs", "2i", 0.1759, 0.7765, 0.4037], ["Cs", "2i", 0.4514, 0.729, 0.959], ["Pd", "1a", 0, 0, 0], ["Ge", "2i", 0.2812, 0.2766, 0.4217], ["O", "1h", 0.5, 0.5, 0.5], ["O", "2i", 0.0156, 0.2615, 0.2499], ["O", "2i", 0.299, 0.2663, 0.6439], ["O", "2i", 0.3126, 0.0623, 0.2271]], "relaxed_in": "r²SCAN", "starting_structure": "a guess, made by putting other elements into another crystal's structure, and relaxing or resizing it with learned potentials"}, "ground_state": {"method": "r²SCAN", "program": "dft", "energy_above_hull_meV_per_atom": 0, "magnetic_order": "none"}, "notes_on_the_results": {"notes": ["Every transition is moved up by 1.60 eV, which makes the least direct gap 4.07 eV, as in HSE06. The band gap in HSE06 is 3.97 eV, and without phonons nothing is absorbed between the two.", "The transition across r²SCAN's least direct gap, at the zone-boundary point k = (0, 0.5, −0.5), is forbidden or nearly so: its Kane energy 2|p|²/m is under 0.01 eV. The first transition at that point whose mean Kane energy is 1 eV or more lies 1.71 eV higher.", "Direct absorption that is under 1 per μm, but can still matter in a thick piece, begins at the least direct gap of 4.07 eV.", "Some polarisation reaches 1 per μm at 4.86 eV, but from 4.92 to 5.17 eV none does, and only at 5.34 eV do they all. The first polarisation lies at 20° from c and the last at 24° from b, 78° apart. In between, the strongest absorption falls back to 0.27 per μm, at 5.04 eV.", "Up to 11 eV, the mean ε₂, smoothed by 0.1 eV, has peaks of 3.1 at 5.9 eV, 2.1 at 7.3 eV and 2.5 at 8.2 eV.", "A weaker band lies below the main absorption, and the onset at 1 per μm may be either's."]}, "run_times": {"this_property": ["HSE06 single point with band energies (14 atoms, 36 k-points, bands at 6 k-points): 62 s on 16 vCPUs (Intel Xeon).", "r²SCAN single point with independent-particle optics (14 atoms, 64 k-points, 126 bands, k·p interpolation between the k-points): 83 s on 4 vCPUs (AMD EPYC).", "r²SCAN single point with independent-particle optics (14 atoms, 64 k-points, 1 k-point for the optics, 29 empty bands): 40 s on 4 vCPUs (AMD EPYC).", "Together these used 25 vCPU-minutes."]}}